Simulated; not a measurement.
{"formula": "Mg2Rh5BeB2", "space_group": "P4/mbm", "property": "plasma frequency and Fermi velocity", "method": {"name": "r²SCAN", "program": "The DFT code and BoltzTraP2 26.3.1", "known_error": "In our tests on 28 metals, its plasma frequencies missed the measured ones by 13% in the median and were mostly too high, most of all in the magnets Fe and FeSn, at 1.7 and 2.6 times the measured."}, "notes": ["BoltzTraP2 interpolated the bands from 597 irreducible k-points. The sums over the Fermi surface are at 300 K, without spin–orbit coupling. The plasma frequency is Drude's, unscreened. All electrons are taken to have one mean free path λ, which isn't calculated. Correlations that make electrons heavier are left out."], "structure": {"cell": {"a": 9.141, "c": 2.867}, "sites": [["Mg", "4g", 0.1752, 0.6752, 0], ["Rh", "2c", 0, 0.5, 0.5], ["Rh", "8j", 0.0702, 0.2073, 0.5], ["Be", "2a", 0, 0, 0], ["B", "4g", 0.37, 0.87, 0]], "relaxed_in": "r²SCAN", "starting_structure": "a calculated one from the Materials Cloud three-dimensional crystals database, as copied in the data set Massive Atomic Diversity"}, "values": {"plasma_frequency_eV": 4.81, "rms_fermi_velocity_1e5_m_per_s": 6.09, "resistivity_times_mean_free_path_1e-16_ohm_m2": 13.4, "lowest_plasma_frequency_eV": 3.35, "highest_plasma_frequency_eV": 6.85, "resistivity_times_mean_free_path_along_best_axis_1e-16_ohm_m2": 6.7, "resistivity_times_mean_free_path_along_worst_axis_1e-16_ohm_m2": 27.0}, "ground_state": {"method": "r²SCAN", "program": "dft", "energy_above_hull_meV_per_atom": 0, "magnetic_order": "none"}, "notes_on_the_results": {"notes": ["The plasma frequency is 3.35 eV in the ab plane and 6.85 along c, with a root mean square of 4.81. On their own k-mesh, these sums have 0.29 states per eV and atom at the Fermi level.", "The resistivity times λ is 27.0 × 10⁻¹⁶ Ω m² in the ab plane and 6.70 along c, with a harmonic mean of 13.4."]}, "run_times": {"this_property": ["r²SCAN single point with band energies, 7 runs (20 atoms, 180 k-points): from 12 s (bands at 102 k-points) to 36 s (bands at 597 k-points) on 16 vCPUs (AMD EPYC), summing to 2.5 min.", "BoltzTraP2, band interpolation and Boltzmann transport, 4 runs (20 atoms, 12 bands): from 5 s (46 irreducible k-points) to 7 s (597 irreducible k-points) on 4 vCPUs (AMD EPYC), summing to 24 s.", "Together these used 42 vCPU-minutes."]}}